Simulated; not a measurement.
{"property": "migration barrier, by several methods", "host": "SrTiO3", "host_structure": "tetragonal", "defect": "interstitial Co", "charge": 2, "unpaired_electrons": 1, "definition": "The highest point of the lowest path that was found on which the guest can travel without end in at least one direction, counted from the defect's lowest form (a form is a relaxed local minimum), at a fixed charge and spin. As for diffusion in equilibrium, the path needn't pass through that form, though a guest that starts there has to get out of it first. The guest may take a host atom's site while that atom stays beside it (within 3.3 Å for the lowest form, unless the path has a lower one, and about 4.7 Å on the way, or 0.3 Å more in the larger cell). It leaves out the energy to form the defect, and any trapping at others. That path is r²SCAN's, for travel in all three dimensions, to within about 0.05 eV. A rough first look in r²SCAN tried the charges +3, +2, +1 and 0, and set aside 0, for which it had no lowest form that held its carriers. This one was taken as the lowest of the rest over part of the gap. It needn't be the stable one at a given Fermi level.", "in_every_method": "The structures are r²SCAN's, in fixed supercells on the host's r²SCAN lattice, and the other methods' values are at those. A method shares the doubts of those that it builds on. There is no zero-point, thermal or spin–orbit term, and the two functionals have no added dispersion term. The number of unpaired electrons is held. A charged cell has a uniform background, and no correction, which would nearly cancel in a barrier.", "check_against_measurements": "The only measured barriers of interstitials in oxides were of H, Li and He in TiO₂, SnO₂ and In₂O₃. The methods agreed far better with each other than with those. The search can miss a lower form or path, which no later method would mend, and a measured barrier can include trapping or be along a harder direction.", "methods": [{"method": "r²SCAN", "program": "dft", "how": "Plane-wave PAW DFT, on the host's r²SCAN lattice, with the supercell fixed and all atoms free. Forms were relaxed from many starts and joined by climbing-image elastic bands, in r²SCAN at 420 eV, in 80 sites with one mean-value k-point. The search then went on from its low forms and hops in 270 sites with one mean-value k-point. In all it took 180 relaxations and 126 bands in r²SCAN. r²SCAN's barrier is from single points on the deciding structures, at 520 eV with 2×2×2 k-points. Those runs were made earlier, and aren't among the times below.", "known_error": "It missed 5 measured barriers in oxides by 0.42 eV on average (at worst 1.16 too low).", "doubts": ["Some of these results are doubtful; see the notes after them."], "barrier_eV": 1.7, "notes_on_the_results": {"doubts": ["The search reached its limit of time before it had tried every likely hop, so a lower path is likelier than usual.", "If the spin changes on the way, to 3 unpaired electrons, the barrier in r²SCAN could be as low as 1.56 eV. The crossing between the spins wasn't calculated.", "If the spin changes on the way, to 3 unpaired electrons, the barrier in HSE06 could be as low as 1.48 eV. The crossing between the spins wasn't calculated. That was in the earlier runs, in which HSE06 also relaxed the structures."]}}, {"method": "HSE06", "program": "dft", "how": "r²SCAN's value, plus the change from r²SCAN to HSE06 in self-consistent single points, in 80 sites at 520 eV with one mean-value k-point.", "known_error": "It missed 5 measured barriers in oxides by 0.44 eV on average (at worst 1.17 too low).", "barrier_eV": 1.92}, {"method": "RPA+ on r²SCAN's orbitals", "program": "dft", "how": "r²SCAN's value, plus the change from r²SCAN to exact exchange with random-phase correlation and a local short-range correction, evaluated once on r²SCAN's orbitals. That is for the whole cell of 80 sites at 500 eV, without the cores' correlation, at the one k-point (½, ½, 0).", "known_error": "It missed 5 measured barriers in oxides by 0.47 eV on average (at worst 1.16 too low). Another k-point moved its change by up to 0.24 eV in a test with a small gap, and by 0.03 or less in four others.", "barrier_eV": 1.86, "each_run_with_its_scf": ["23.6 minutes on 32 vCPUs, with 26 GiB", "26.4 minutes on 32 vCPUs, with 26 GiB"]}, {"method": "RPA+ on HSE06's orbitals", "program": "dft", "how": "HSE06's value, plus the change from HSE06 to exact exchange with random-phase correlation and a local short-range correction, evaluated once on HSE06's orbitals. That is for the whole cell of 80 sites at 500 eV, without the cores' correlation, at the one k-point (½, ½, 0).", "known_error": "It missed 5 measured barriers in oxides by 0.47 eV on average (at worst 1.16 too low). Other k-points moved its change by up to 0.05 eV in five hops in Si and Ge.", "barrier_eV": 1.98, "each_run_with_its_scf": ["26.9 minutes on 32 vCPUs, with 36 GiB", "32.6 minutes on 32 vCPUs, with 36 GiB"]}, {"method": "CCSD(T) embedded in RPA+", "program": "dft", "how": "The value in RPA+ on HSE06's orbitals, plus the change when coupled cluster with singles, doubles and perturbative triples replaces it for 63 electrons on and around 1 Co and 6 O, in the same cell and at the same k-point. It keeps about 8 to 11 virtual natural orbitals for each occupied one, with an MP2 correction for more. The rest of the crystal stays in RPA+.", "known_error": "It missed 5 measured barriers in oxides by 0.46 eV on average (at worst 1.13 too low). A larger region or more virtual orbitals moved it by up to 0.03 eV in five simple closed-shell hops.", "barrier_eV": 2.0, "each_run_with_its_scf_and_rpa": ["156.3 minutes on 60 vCPUs, with 83 GiB", "189.2 minutes on 60 vCPUs, with 84 GiB"]}], "warnings_in_those_runs": {"correlation_precision": "With these settings, the correlated method runs partly below double precision."}, "structures": {"about": "r²SCAN's places in the smaller cell, in Å, of the atoms near the change, at the minimum and then at the saddle, where like atoms are paired by nearness. The saddle needn't lie beside the minimum, so the arrows needn't show a single hop, and an atom's periodic image may be nearer to the guest than the place that is shown. A star marks CCSD(T)'s region.", "unit_cell_ang": [[5.518, 0.0, 0.0], [0.0, 5.518, 0.0], [0.0, 0.0, 7.827]], "supercell_ang": [[-11.036, 0.0, 0.0], [0.0, 11.036, 0.0], [5.518, -5.518, -7.827]], "atoms": ["Co* 0.00 0.00 0.00 → -0.82 0.99 -0.98", "O* -1.36 1.34 -0.01 → -1.64 1.50 0.56", "O* 1.29 1.29 -0.11 → 0.90 1.20 -0.15", "O* -1.29 -1.30 0.00 → -1.26 -1.19 -0.06", "O* 1.34 -1.36 -0.06 → 1.46 -1.53 -0.09", "O* -0.07 2.76 -2.00 → -0.33 2.60 -1.94", "O* -2.71 -0.04 -2.00 → -2.44 0.38 -1.85", "Sr -0.04 -0.05 -2.49 → 0.36 -0.51 -2.26", "Ti -0.05 2.79 0.09 → 0.00 2.91 0.20", "Sr -0.03 -0.04 2.52 → -0.06 -0.03 2.00", "Ti -2.86 -0.03 0.08 → -2.87 -0.06 0.13", "Ti 2.80 -0.05 0.09 → 2.76 -0.11 -0.02", "Ti -0.02 -2.86 0.08 → -0.03 -2.81 -0.01", "Sr -2.78 2.70 -1.93 → -2.91 2.84 -1.99", "O -1.39 1.37 -4.02 → -1.40 1.37 -4.16"]}, "run_times": ["r²SCAN single point, in the DFT code, 2 runs (81 atoms): 26 to 28 s each on 16 vCPUs (AMD EPYC).", "HSE06 single point, in the DFT code, 2 runs (81 atoms): 122 to 201 s each on 16 vCPUs (AMD EPYC).", "RPA+ single point on r²SCAN's orbitals, in the DFT code, 2 runs (81 atoms): 1,417 to 1,585 s each on 32 vCPUs (AMD EPYC).", "RPA+ single point on HSE06's orbitals, in the DFT code, 2 runs (81 atoms): 1,614 to 1,957 s each on 32 vCPUs (AMD EPYC).", "CCSD(T) within RPA+ single point on HSE06's orbitals, in the DFT code, 2 runs (81 atoms): 9,380 to 11,357 s each on 60 vCPUs (Intel Xeon)."]}